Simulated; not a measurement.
{"formula": "Ba3In2Sn3", "space_group": "Cmcm", "property": "plasma frequency and Fermi velocity", "method": {"name": "r²SCAN", "program": "The DFT code and BoltzTraP2 26.3.1", "known_error": "In our tests on 28 metals, its plasma frequencies missed the measured ones by 13% in the median and were mostly too high, most of all in the magnets Fe and FeSn, at 1.7 and 2.6 times the measured."}, "notes": ["BoltzTraP2 interpolated the bands from 513 irreducible k-points. The sums over the Fermi surface are at 300 K, without spin–orbit coupling. The plasma frequency is Drude's, unscreened. All electrons are taken to have one mean free path λ, which isn't calculated. Correlations that make electrons heavier are left out."], "caution": "Some of these results are doubtful; see the notes after them.", "values": {"plasma_frequency_eV": 1.44, "rms_fermi_velocity_1e5_m_per_s": 3.52, "resistivity_times_mean_free_path_1e-16_ohm_m2": 90.3, "lowest_plasma_frequency_eV": 1.19, "highest_plasma_frequency_eV": 1.57, "resistivity_times_mean_free_path_along_best_axis_1e-16_ohm_m2": 79.7, "resistivity_times_mean_free_path_along_worst_axis_1e-16_ohm_m2": 119}, "structure": {"cell": {"a": 5.024, "b": 13.225, "c": 16.904}, "sites": [["Ba", "4c", 0, 0.1566, 0.25], ["Ba", "8f", 0, 0.4319, 0.1063], ["In", "8f", 0, 0.2613, 0.5977], ["Sn", "4c", 0, 0.8624, 0.25], ["Sn", "8f", 0, 0.1316, 0.0472]], "relaxed_in": "r²SCAN", "starting_structure": "a calculated one from the Alexandria database"}, "ground_state": {"method": "r²SCAN", "program": "dft", "energy_above_hull_meV_per_atom": 43, "magnetic_order": "none"}, "notes_on_the_results": {"notes": ["The plasma frequency is 1.57 eV along c, 1.54 along a and 1.19 along b, with a root mean square of 1.44. On their own k-mesh, these sums have 0.23 states per eV and atom at the Fermi level.", "The resistivity times λ is 79.7 × 10⁻¹⁶ Ω m² along a, 81.2 along c and 119 along b, with a harmonic mean of 90.3.", "In this method it has few carriers, whose number rests on a slight overlap of the bands, so these figures are only rough."]}, "run_times": {"this_property": ["r²SCAN single point with band energies, 7 runs (16 atoms, 96 k-points): from 18 s (bands at 40 k-points) to 2.0 min (bands at 320 k-points) on 16 vCPUs, summing to 7.1 min.", "BoltzTraP2, band interpolation and Boltzmann transport, 4 runs (16 atoms): from 2 s (8 bands, 96 irreducible k-points) to 4 s (8 bands, 513 irreducible k-points) on 4 vCPUs (Intel Xeon), summing to 11 s.", "Together these used 1.9 vCPU-hours."]}}